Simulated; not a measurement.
{"formula": "Mg14GaSn", "space_group": "P4/mmm", "property": "Bader charges", "method": {"name": "r²SCAN, with Bader's analysis of the density", "program": "our DFT code", "known_error": "In our tests on over 100 crystals, our DFT code's and VASP's mean charges of an element differed by 0.01 e in the median, and by about 0.3 e at most, in perchlorates, where our DFT code's match a calculation with all the electrons."}, "notes": ["Sites are numbered by element in the order of the structure's list, and are given only where an element's atoms differ by 0.05 e or more.", "A Bader charge is not an oxidation state: in a salt it's usually smaller, and in an alloy it also counts how the atoms share the space.", "Our own script averages the atoms' charges, and gives any maximum of the density on a bond between two like atoms of a non-metal or metalloid to those atoms.", "Electrons between the atoms, as in an electride, count as an atom's unless the density has a maximum there.", "The values leave out spin–orbit coupling."], "values": {"mean_charges_e": {"Mg": 0.51, "Ga": -3.56, "Sn": -3.52}, "charges_of_unlike_sites_e": {"Mg1": -0.23, "Mg2": -0.32, "Mg3": 1.02, "Mg4": 0.48, "Mg5": 0.58}, "mean_basin_volumes_Å3": {"Mg": 17.3, "Ga": 53.2, "Sn": 56.6}}, "structure": {"cell": {"a": 6.262, "c": 8.963}, "sites": [["Mg", "1a", 0, 0, 0], ["Mg", "1c", 0.5, 0.5, 0], ["Mg", "2e", 0, 0.5, 0.5], ["Mg", "2f", 0, 0.5, 0], ["Mg", "8r", 0.2466, 0.2466, 0.2572], ["Ga", "1b", 0, 0, 0.5], ["Sn", "1d", 0.5, 0.5, 0.5]], "relaxed_in": "r²SCAN", "starting_structure": "a calculated one from the Alexandria database"}, "ground_state": {"method": "r²SCAN", "program": "our DFT code", "energy_above_hull_meV_per_atom": 44, "magnetic_order": "none"}, "run_times": {"this_property": ["Our DFT code, r²SCAN single point with Bader charges (16 atoms, 640 k-points): 21 s on 16 vCPUs (AMD EPYC)."]}}